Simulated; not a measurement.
{"formula": "Ta3N5", "space_group": "Cmcm", "property": "the electronic and static permittivities, Born charges and optical vibrations at Γ", "method": {"name": "the dielectric response, starting from the crystal as relaxed in PBE", "program": "our DFT code", "run_in": "PBE", "as_run": ["Our DFT code calculated the response to a field and the vibrations at Γ by perturbation theory in PBE, for the relaxed crystal. The k-mesh may be coarse for the vibrations. It wasn't refined further, since a small error in their forces would change the static permittivity by under 4%."], "by_quantity": ["birefringence: PBE, of the electrons alone, at long wavelengths; in size", "refractive index: PBE, of the electrons alone, at long wavelengths"], "in_general": "Perturbation theory gives the electronic permittivity and, except in most magnets, the Born charges. Where it can't take the ground state's functional, another stands in. Harmonic vibrations give the ions' part. Against measurements, r²SCAN's electronic permittivity was typically 5% off (HSE06's 2%), at worst 31% high or 66% low, and the top frequency 3%. Across 120 crystals, r²SCAN's static permittivity was typically 4% off below 20, and 21% above. Our DFT code gives the electrons' response and force constants. A repeat uses VASP. Our own scripts take slopes where runs give only forces or Berry phases, impose symmetry and sum rules, find the modes, and apply Gonze and Lee's formulas.", "caveats": ["In our tests r²SCAN's ε∞ was 7% above measurement in GaAs, but 29% in Cu₂O, whose band edge has d states."]}, "notes": ["Our DFT code calculated the response to a field and the vibrations at Γ by perturbation theory in PBE, for the relaxed crystal. The k-mesh may be coarse for the vibrations. It wasn't refined further, since a small error in their forces would change the static permittivity by under 4%."], "caution": "Some of these results are doubtful; see the notes after them.", "values": {"electronic_permittivity": 10.59, "static_permittivity": 47.6, "refractive_index": 3.254, "birefringence": 0.109, "lowest_optical_vibration_at_Γ_in_cm⁻¹": 83, "highest_vibration_at_Γ_without_the_longitudinal_shift_in_cm⁻¹": 865, "highest_vibration_at_Γ_with_the_longitudinal_shift_in_cm⁻¹": 917}, "structure": {"cell": {"a": 3.902, "b": 10.305, "c": 10.339}, "sites": [["Ta", "4c", 0, 0.1977, 0.25], ["Ta", "8f", 0, 0.1334, 0.5595], ["N", "4c", 0, 0.7633, 0.25], ["N", "8f", 0, 0.0469, 0.1193], ["N", "8f", 0, 0.3086, 0.0739]], "relaxed_in": "PBE", "starting_structure": "a measured one from the Crystallography Open Database"}, "notes_on_the_results": {"notes": ["Electronic permittivity ε∞, with the ions held: 10.89 along a, 10.70 along b and 10.18 along c, with a mean of 10.59. Well below the gap and above the vibrations, the mean gives a refractive index of 3.254, and the birefringence is 0.109. In PBE, whose gaps are usually too narrow, the least direct gap is only 1.48 eV, so the index and the figures that follow from it may be too large. In our tests r²SCAN's ε∞ was 7% above measurement in GaAs, but 29% in Cu₂O, whose band edge has d states.", "Born charges in e, as means over directions: Ta1 +7.55 (principal values +6.63, +7.24 and +8.79), Ta2 +6.90 (principal values +5.52, +7.23 and +7.96), N1 −4.41 (principal values −6.46, −4.11 and −2.66), N2 −4.06 (principal values −6.87, −4.25 and −1.05), N3 −4.42 (principal values −6.58, −3.61 and −3.06).", "Static permittivity, with the ions free and the cell held: 37.6 along a, 41.9 along b and 63.2 along c, with a mean of 47.6. Of the 37.0 that the ions add to the mean, 7.48 comes from the vibration at 443 cm⁻¹ (kinetic energy 95% N), 7.36 from that at 305 cm⁻¹ (91% N) and 7.11 from that at 256 cm⁻¹ (86% N and 14% Ta). The lowest vibration that adds 0.1 or more is at 85 cm⁻¹ (93% Ta), and adds 4.04. The polar vibrations' mean frequency, weighted by what each adds and taken over inverse squares, is 197 cm⁻¹.", "Optical vibrations at Γ, without the longitudinal shift, run from 83 to 865 cm⁻¹, and number 45. The lowest one's kinetic energy is 93% Ta, and the highest one's 100% N. With the field that a long polar wave brings, the highest frequency in any direction is 917 cm⁻¹."], "on_the_method": {"caveats": ["In PBE, whose gaps are usually too narrow, the least direct gap is only 1.48 eV, so the index and the figures that follow from it may be too large."]}}, "run_times": {"this_calculation": ["Our DFT code, PBE DFPT Γ-point phonons, permittivity and Born charges with their ground state (16 atoms, 108 k-points, 864-point k-mesh for the field's response in a reduced basis): 4.0 min on 16 vCPUs (Intel Xeon)."]}}